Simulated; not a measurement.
{"formula": "BaGeN2", "space_group": "I-42d", "property": "effective masses", "method": {"name": "r²SCAN without spin–orbit coupling or phonons, as the bare bands' conductivity masses, averaged over each edge's carriers at 300 K", "program": "The DFT code and BoltzTraP2 26.3.1", "known_error": "In our tests against HSE06 with spin–orbit coupling, r²SCAN's mean masses were 8% off for the electrons of 12 semiconductors and 13% off for the holes of nine, which were mostly too light."}, "notes": ["A carrier's mass is the harmonic mean over directions.", "The distance to the next band is the least at one k-point, among the states within 0.1 eV of the edge.", "Coordinates of k are in the reciprocal axes of the conventional cell.", "The remaining notes are on the crystal's structure and ground state.", "The gap in r²SCAN is typically 20 to 30% too narrow, by our tests."], "caution": "The crystal's structure or ground state is in some doubt; see the notes after the results.", "values": {"electron_mass_mₑ": 1.0, "electron_masses_by_direction_mₑ": {"in the ab plane": 1.2, "along c": 0.79}, "electron_density_of_states_mass_mₑ": 3.2, "effective_density_of_conduction_states_at_300_K_per_cm3": 1.4e+20, "conduction_bottom_at": "near k = (0.47, 0.42, 0.5)", "distance_to_the_next_conduction_band_eV": 0.0, "hole_mass_mₑ": 1.3, "hole_masses_by_direction_mₑ": {"in the ab plane": 1.3, "along c": 1.3}, "hole_density_of_states_mass_mₑ": 3.0, "effective_density_of_valence_states_at_300_K_per_cm3": 1.3e+20, "valence_top_at": "near k = (0.17, 0.17, 0)", "distance_to_the_next_valence_band_eV": 0.0}, "structure": {"cell": {"a": 5.818, "c": 7.453}, "sites": [["Ba", "4a", 0, 0, 0], ["Ge", "4b", 0, 0, 0.5], ["N", "8d", 0.3721, 0.25, 0.125]], "relaxed_in": "r²SCAN", "starting_structure": "a calculated one from the Alexandria database"}, "ground_state": {"method": "r²SCAN", "program": "dft", "energy_above_hull_meV_per_atom": 60, "magnetic_order": "none"}, "notes_on_the_results": {"notes": ["The remaining notes are on the crystal's structure and ground state.", "The crystal lies 60 meV per atom above another structure of this formula, one built by analogy with a form of BaSiN₂, in space group Cmce."]}, "run_times": {"this_property": ["r²SCAN single point with band energies, 3 runs (8 atoms, 75 k-points): from 3 s (bands at 2 k-points) to 9 s (bands at 69 k-points) on 4 vCPUs (AMD EPYC), summing to 19 s.", "r²SCAN single point with band energies, 4 runs (8 atoms, 75 k-points): from 8 s (bands at 248 k-points) to 12 s (bands at 320 k-points) on 16 vCPUs (AMD EPYC), summing to 40 s.", "BoltzTraP2, band interpolation and Boltzmann transport (8 atoms, 5 bands, 592 irreducible k-points): 32 s on 4 vCPUs (AMD EPYC).", "Together these used 14 vCPU-minutes."]}}